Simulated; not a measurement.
{"material": "Hf0.5Zr0.5O2 with Mg on 3.12% of the cation sites and compensating vacancies on 1.56% of the O sites, as a (111) film at +1% biaxial strain", "wanted": "its permittivity, stiffness and piezoelectric constants", "series": ["Hf0.5Zr0.5O2 with 1 X on cation sites and 1 anion vacancy, in a cell of 32 formula units, as a (111) film at +1% strain: the element X changes", "Hf0.5Zr0.5O2 with 1 Mg on cation sites and 1 anion vacancy, in a cell of 32 formula units, as a (111) film: the strain changes", "Fluorite oxides with 1 Mg on cation sites and 1 anion vacancy, in a cell of 32 formula units, as a (111) film at +1% strain: the host changes"], "method": "Plane-wave PAW DFT in our DFT code, at 0 K, in a neutral periodic cell of 32 formula units, Zr16Hf15MgO63, with a smooth cutoff centred at 570 eV (510 in HSE06). Structures were searched with the learned potential PET-MAD, and relaxed on the forces of r²SCAN+rVV10. The cations are in one fixed quasi-random arrangement. Vacancies and guest anions are on the lowest sites that a search of each stress-free phase found. The search for the tetragonal phase leans against forms in which Hf and Zr lose their eighth bond, so such a form can lie lower. The film is a bulk cell with no surfaces, whose plane is held at this strain from the same composition's stress-free polar phase (positive is tensile). It can stretch and shear out of that plane. The other phases are clamped to that plane, each in the lowest of the orientations that fit it best. One that wasn't found may last in an orientation that fits less well. Values in r²SCAN, PBEsol and LDA are each relaxed again in that functional, on its own lattice. Gaps are between the last filled and the first empty level on four k-points that include Γ, after a search for lower electronic states, and HSE06's are on the r²SCAN+rVV10 structures. Optical permittivities and Born charges are by perturbation theory, on k-points that our DFT code refines. The ions' harmonic response, the stiffness and the Berry phases are by finite differences on the k-point (¼, ¼, ¼).", "definitions": "Permittivities are relative and at fixed strain, stiffnesses are at fixed field, and piezoelectric constants are the proper ones. All are those of one domain, with no part from moving walls, hopping defects or a change of phase. Axes 1, 2 and 3 are x, y and z, which lie along or near each cell's a, b and c. In the polar phase a is the long axis, and c points along the polarisation as counted from the fluorite structure. The tetragonal phase has a cell like the fluorite's, and its fourfold axis is that of its largest shift, which is usually a. d33f is along the normal of the film, with the plane across it clamped. A mean is a third of the trace. Stiffnesses are the slopes of the stress in the strained state, and C13 is that of σ3. The effective polar frequency is that at which one vibration with all the Born charges' strength would give the ions' part of the permittivity. The shifts are means along axis 3, for a field or a strain along it, and linearity is tested only there. Coordinations are Hoppe's effective ones.", "known_errors": ["Mean errors of r²SCAN+rVV10 against measurements at room temperature, with marks that were set beforehand: monoclinic and polar fluorites' static permittivity, 17% on 4 values (mark 25%); bulk yttria-stabilised zirconia's static permittivity, 21% on 4 values (mark 20%) and 44% on 1 change with doping, which misses; doped tetragonal and cubic films' static permittivity, 41% on 6 values (mark 25%), which misses; yttria-stabilised zirconia's optical permittivity, 9% on 1 value (mark 10%).", "For HfO2 and its alloys alone, the sizes were off by these amounts: static permittivity −31 to +145% (8 values).", "For ZrO2 and its alloys alone, the sizes were off by these amounts: static permittivity −11 to +27% (6 values); optical permittivity +9% (1 value).", "Laboratories differ by up to about half on these permittivities. Stiffnesses, piezoelectric constants, strained films and uncompensated vacancies weren't checked against measurements.", "Against denser k-meshes, in one or two doped cells, the semilocal permittivities, stiffnesses and e33 moved by 0.2% at most, and the shears' e by under 2%, but the one k-point splits tetragonal HfO2's two equal principal values by up to 6%.", "In 16 polar cells VASP, along our DFT code's patterns of shifts, differed on average by 2.9% in the ions' part of ε33, 3.7% in e33 and 0.6% in C33.", "In 3 doped hafnias, the standard deviation between two or three quasi-random arrangements was 0 to 2% in the monoclinic phase's mean static permittivity, 1 to 5% in the polar one's, 18 to 39% in the tetragonal one's and 7 to 43% in e33.", "In 5 doped zirconias, the standard deviation between two or three quasi-random arrangements was 0 to 1% in the monoclinic phase's mean static permittivity, 1 to 10% in the polar one's, 2 to 7% in the tetragonal one's and 3 to 32% in e33."], "doubts": ["Some of these results are doubtful; see the notes after them."], "phases": {"polar orthorhombic (Pca2₁)": {"mean_static_permittivity": {"r²SCAN+rVV10": 24.0, "r²SCAN": 24.8, "PBEsol": 25.3, "LDA": 23.8}, "static_permittivity_normal_to_the_film": {"r²SCAN+rVV10": 23.5, "r²SCAN": 24.1, "PBEsol": 24.8, "LDA": 23.6}, "static_permittivity_11_22_33": {"r²SCAN+rVV10": [20.4, 25.6, 25.9], "r²SCAN": [20.8, 26.7, 26.8], "PBEsol": [21.7, 27.6, 26.7], "LDA": [20.6, 25.8, 25.1]}, "mean_optical_permittivity": {"r²SCAN+rVV10": 4.82, "r²SCAN": 4.8, "PBEsol": 5.24, "LDA": 5.25}, "e33_C_per_m2": {"r²SCAN+rVV10": -1.26, "r²SCAN": -1.19, "PBEsol": -1.19, "LDA": -1.3}, "e31_C_per_m2": {"r²SCAN+rVV10": -1.73, "r²SCAN": -2.15, "PBEsol": -1.67, "LDA": -1.15}, "e32_C_per_m2": {"r²SCAN+rVV10": -1.62, "r²SCAN": -1.67, "PBEsol": -1.55, "LDA": -1.45}, "e15_C_per_m2": {"r²SCAN+rVV10": -0.27, "r²SCAN": -0.35, "PBEsol": -0.27, "LDA": -0.17}, "e24_C_per_m2": {"r²SCAN+rVV10": 0.68, "r²SCAN": 0.66, "PBEsol": 0.72, "LDA": 0.78}, "d33f_pm_per_V": {"r²SCAN+rVV10": -1.04, "r²SCAN": -1.51, "PBEsol": -0.95, "LDA": -0.27}, "C11_C22_C33_GPa": {"r²SCAN+rVV10": [336, 382, 384], "r²SCAN": [306, 378, 382], "PBEsol": [324, 366, 368], "LDA": [362, 387, 384]}, "C23_C13_C12_GPa": {"r²SCAN+rVV10": [122, 97, 125], "r²SCAN": [119, 85, 111], "PBEsol": [119, 97, 122], "LDA": [129, 115, 143]}, "C44_C55_C66_GPa": {"r²SCAN+rVV10": [82, 76, 114], "r²SCAN": [81, 69, 109], "PBEsol": [77, 71, 108], "LDA": [80, 80, 117]}, "gap_eV": {"r²SCAN+rVV10": 4.09, "r²SCAN": 4.16, "PBEsol": 3.66, "LDA": 3.64, "HSE06": 5.24}, "lattice_constants_A": {"r²SCAN+rVV10": [5.266, 5.064, 5.087], "r²SCAN": [5.284, 5.075, 5.102], "PBEsol": [5.258, 5.059, 5.08], "LDA": [5.211, 5.022, 5.037]}, "what_explains_them_in_r²SCAN+rVV10": {"angles_deg": [90.7, 90.7, 90.6], "volume_per_cation_site_A3": 33.91, "density_g_per_cm3": 7.91, "by_element": {"Mg": {"coordination": 5.4, "bond_A": 2.113, "bader_charge_e": 1.77, "mean_born_charge_e": 2.26, "shift_against_O_pm_per_MV_per_cm": 1.21, "shift_against_O_pm_per_percent_of_strain": -2.15}, "Hf": {"coordination": 6.7, "bond_A": 2.134, "bader_charge_e": 2.73, "mean_born_charge_e": 5.21, "shift_against_O_pm_per_MV_per_cm": 0.83, "shift_against_O_pm_per_percent_of_strain": -0.93}, "Zr": {"coordination": 6.6, "bond_A": 2.148, "bader_charge_e": 2.69, "mean_born_charge_e": 5.3, "shift_against_O_pm_per_MV_per_cm": 0.92, "shift_against_O_pm_per_percent_of_strain": -0.98}, "O": {"coordination": 3.4, "bond_A": 2.14, "bader_charge_e": -1.36, "mean_born_charge_e": -2.62}}, "mean_stress_in_the_plane_GPa": 3.8, "anions'_mean_polar_shift_A": 0.263, "vacancies'_and_guest_anions'_sites": [{"what": "anion vacancy", "bonded_sites": ["Hf", "Mg", "Zr"], "nearest_dopant_A": 2.0}], "effective_polar_frequency_per_cm": 295, "ions'_part_of_the_permittivity_33": {"linear": 21.1, "between fields of ±1 MV/cm": 21.1}, "with_the_ions_clamped": {"e33_C_per_m2": 0.59, "C33_GPa": 424}, "ions'_part_of_e33_C_per_m2": {"linear": -1.85, "between strains of ±0.5%": -1.85}}}, "tetragonal (P4₂/nmc)": {"orientation": "It has its fourfold axis at about 55° to the film's normal.", "mean_static_permittivity": {"r²SCAN+rVV10": 35.6, "r²SCAN": 36.5, "PBEsol": 37.1, "LDA": 35.6}, "static_permittivity_normal_to_the_film": {"r²SCAN+rVV10": 32.5, "r²SCAN": 33.6, "PBEsol": 33.3, "LDA": 31.3}, "static_permittivity's_principal_values": {"r²SCAN+rVV10": [19.7, 40.9, 46.3], "r²SCAN": [19.9, 41.7, 48.0], "PBEsol": [21.2, 41.5, 48.5], "LDA": [20.7, 39.7, 46.2]}, "mean_optical_permittivity": {"r²SCAN+rVV10": 4.84, "r²SCAN": 4.81, "PBEsol": 5.26, "LDA": 5.28}, "gap_eV": {"r²SCAN+rVV10": 4.6, "r²SCAN": 4.6, "PBEsol": 4.07, "LDA": 4.08, "HSE06": 5.75}, "lattice_constants_A": {"r²SCAN+rVV10": [5.189, 5.085, 5.071], "r²SCAN": [5.207, 5.098, 5.081], "PBEsol": [5.174, 5.082, 5.063], "LDA": [5.123, 5.04, 5.026]}, "share_of_Hf_and_Zr_with_eight_bonds_of_those_that_vacancies_allow": {"r²SCAN+rVV10": 0.59, "r²SCAN": 0.48, "PBEsol": 0.55, "LDA": 0.7}, "what_explains_them_in_r²SCAN+rVV10": {"angles_deg": [90.7, 91.8, 91.2], "volume_per_cation_site_A3": 33.43, "density_g_per_cm3": 8.025, "by_element": {"Mg": {"coordination": 4.8, "bond_A": 2.068, "bader_charge_e": 1.77, "mean_born_charge_e": 2.28, "shift_against_O_pm_per_MV_per_cm": 1.64}, "Hf": {"coordination": 6.6, "bond_A": 2.131, "bader_charge_e": 2.73, "mean_born_charge_e": 5.23, "shift_against_O_pm_per_MV_per_cm": 1.59}, "Zr": {"coordination": 6.5, "bond_A": 2.145, "bader_charge_e": 2.69, "mean_born_charge_e": 5.33, "shift_against_O_pm_per_MV_per_cm": 1.64}, "O": {"coordination": 3.3, "bond_A": 2.138, "bader_charge_e": -1.36, "mean_born_charge_e": -2.64}}, "mean_stress_in_the_plane_GPa": 0.6, "anions'_mean_tetragonal_shift_along_a_b_c_A": [0.27, 0.02, 0.0], "vacancies'_and_guest_anions'_sites": [{"what": "anion vacancy", "bonded_sites": ["Hf", "Hf", "Mg", "Zr"], "nearest_dopant_A": 2.0}], "effective_polar_frequency_per_cm": 234, "ions'_part_of_the_permittivity_33": {"linear": 38.4, "between fields of ±1 MV/cm": 39.0}}}, "monoclinic (P2₁/c)": {"orientation": "It has its long axis (when stress-free) at about 55° to the film's normal, its twofold axis at about 55° to the film's normal and the normal within its obtuse angle.", "mean_static_permittivity": {"r²SCAN+rVV10": 19.5, "r²SCAN": 19.8, "PBEsol": 20.3, "LDA": 19.3}, "static_permittivity_normal_to_the_film": {"r²SCAN+rVV10": 21.0, "r²SCAN": 21.4, "PBEsol": 21.7, "LDA": 20.6}, "static_permittivity's_principal_values": {"r²SCAN+rVV10": [17.2, 19.9, 21.4], "r²SCAN": [17.1, 20.5, 21.7], "PBEsol": [17.6, 21.0, 22.3], "LDA": [17.1, 19.7, 21.1]}, "mean_optical_permittivity": {"r²SCAN+rVV10": 4.83, "r²SCAN": 4.8, "PBEsol": 5.25, "LDA": 5.26}, "gap_eV": {"r²SCAN+rVV10": 4.13, "r²SCAN": 4.24, "PBEsol": 3.72, "LDA": 3.66, "HSE06": 5.3}, "lattice_constants_A": {"r²SCAN+rVV10": [5.082, 5.295, 4.94], "r²SCAN": [5.103, 5.306, 4.951], "PBEsol": [5.076, 5.293, 4.929], "LDA": [5.025, 5.254, 4.891]}, "what_explains_them_in_r²SCAN+rVV10": {"angles_deg": [89.7, 94.6, 90.1], "volume_per_cation_site_A3": 33.12, "density_g_per_cm3": 8.099, "by_element": {"Mg": {"coordination": 5.7, "bond_A": 2.102, "bader_charge_e": 1.76, "mean_born_charge_e": 2.28, "shift_against_O_pm_per_MV_per_cm": 0.51}, "Hf": {"coordination": 6.6, "bond_A": 2.119, "bader_charge_e": 2.72, "mean_born_charge_e": 5.17, "shift_against_O_pm_per_MV_per_cm": 0.53}, "Zr": {"coordination": 6.6, "bond_A": 2.13, "bader_charge_e": 2.67, "mean_born_charge_e": 5.25, "shift_against_O_pm_per_MV_per_cm": 0.55}, "O": {"coordination": 3.4, "bond_A": 2.121, "bader_charge_e": -1.35, "mean_born_charge_e": -2.6}}, "mean_stress_in_the_plane_GPa": -4.9, "vacancies'_and_guest_anions'_sites": [{"what": "anion vacancy", "bonded_sites": ["Hf", "Mg", "Zr"], "nearest_dopant_A": 2.1}], "effective_polar_frequency_per_cm": 341, "ions'_part_of_the_permittivity_33": {"linear": 15.3, "between fields of ±1 MV/cm": 15.3}}}}, "changes": {"from": "Hf0.5Zr0.5O2 with Mg on 3.12% of the cation sites and compensating vacancies on 1.56% of the O sites, as a (111) film at 0% biaxial strain", "the polar phase's static permittivity normal to the film": {"r²SCAN+rVV10": 0.3, "r²SCAN": 0.2, "PBEsol": 0.3, "LDA": 0.4, "methods_agree_on_the_sign": "too close to tell"}, "the polar phase's e33, in C/m²": {"r²SCAN+rVV10": 0.1, "r²SCAN": 0.04, "PBEsol": 0.1, "LDA": 0.16, "methods_agree_on_the_sign": "yes"}, "the polar phase's d33 with its plane clamped, in pm/V": {"r²SCAN+rVV10": 0.78, "r²SCAN": 0.67, "PBEsol": 0.8, "LDA": 1.04, "methods_agree_on_the_sign": "yes"}, "the tetragonal phase's static permittivity normal to the film, with its fourfold axis at about 55° to the film's normal": {"r²SCAN+rVV10": -28.8, "r²SCAN": -43.6, "PBEsol": -31.1, "LDA": -13.6, "methods_agree_on_the_sign": "yes"}}, "r²SCAN+rVV10_structure_of_the_polar_phase": {"cell_A": [[10.532, -0.049, -0.077], [-0.055, 10.128, -0.077], [-0.055, -0.049, 10.174]], "fractional_positions": {"Mg": "0.9702 0.9722 0.9861", "Hf": "0.9834 0.9901 0.5036; 0.0150 0.7614 0.2492; 0.9826 0.4949 0.5033; 0.0146 0.2566 0.7487; 0.7337 0.7596 0.5005; 0.7332 0.2569 0.5009; 0.5165 0.7582 0.7485; 0.5154 0.7600 0.2509; 0.4891 0.4944 0.9980; 0.4831 0.4914 0.4980; 0.5178 0.2591 0.7484; 0.2630 0.9903 0.2524; 0.2315 0.7613 0.0021; 0.2331 0.7589 0.5007; 0.2527 0.2631 0.9885", "Zr": "0.0139 0.7605 0.7529; 0.9859 0.4884 0.9984; 0.0078 0.2641 0.2646; 0.7683 0.9932 0.7513; 0.7721 0.9918 0.2475; 0.7359 0.7587 0.0018; 0.7654 0.4918 0.7516; 0.7654 0.4959 0.2496; 0.7393 0.2536 0.0024; 0.4837 0.9891 0.0011; 0.4834 0.9895 0.5018; 0.5165 0.2573 0.2498; 0.2618 0.9896 0.7557; 0.2653 0.4974 0.7468; 0.2650 0.4942 0.2452; 0.2357 0.2567 0.4995", "O": "0.8607 0.8514 0.8703; 0.8838 0.8560 0.6230; 0.8659 0.8573 0.3759; 0.8804 0.8478 0.1264; 0.9348 0.5886 0.8225; 0.8177 0.5924 0.5711; 0.9335 0.5930 0.3239; 0.8163 0.5868 0.0673; 0.8669 0.3531 0.8751; 0.8844 0.3565 0.6249; 0.8634 0.3580 0.3777; 0.8898 0.3584 0.1279; 0.9322 0.0925 0.8158; 0.8163 0.0907 0.5689; 0.9350 0.0921 0.3289; 0.8388 0.0991 0.0790; 0.6122 0.8933 0.8760; 0.6337 0.8920 0.6255; 0.6147 0.8928 0.3764; 0.6335 0.8955 0.1257; 0.6810 0.6580 0.8198; 0.5677 0.6586 0.5698; 0.6821 0.6609 0.3211; 0.5674 0.6595 0.0749; 0.6163 0.3938 0.8746; 0.6342 0.3928 0.6241; 0.6143 0.3939 0.3759; 0.6383 0.3918 0.1238; 0.6801 0.1581 0.8232; 0.5680 0.1585 0.5728; 0.6843 0.1594 0.3213; 0.5705 0.1556 0.0729; 0.3641 0.8556 0.8763; 0.3826 0.8557 0.6268; 0.3642 0.8551 0.3755; 0.3836 0.8571 0.1263; 0.4348 0.5933 0.8215; 0.3185 0.5922 0.5691; 0.4325 0.5910 0.3192; 0.3159 0.5874 0.0668; 0.3705 0.3603 0.8685; 0.3866 0.3566 0.6215; 0.3621 0.3581 0.3701; 0.3920 0.3587 0.1189; 0.4280 0.0976 0.8278; 0.3160 0.0910 0.5739; 0.4311 0.0917 0.3230; 0.3058 0.0931 0.0739; 0.1152 0.8901 0.8791; 0.1326 0.8942 0.6264; 0.1149 0.8937 0.3789; 0.1355 0.8896 0.1305; 0.1823 0.6588 0.8238; 0.0703 0.6587 0.5734; 0.1839 0.6589 0.3226; 0.0725 0.6492 0.0795; 0.1198 0.3928 0.8751; 0.1346 0.3934 0.6234; 0.1124 0.3982 0.3753; 0.1352 0.3555 0.1217; 0.1777 0.1571 0.8298; 0.0678 0.1596 0.5718; 0.1771 0.1574 0.3180"}}, "notes_on_the_results": {"doubts": ["In every method the tetragonal cell has distorted with the cell's own period, and only 48 to 70% of the Hf and Zr that could have eight bonds keep them. That can halve its permittivity."]}, "run_times": ["one phase's search with PET-MAD, and its r²SCAN+rVV10 relaxations in our DFT code, 6 runs (95 atoms): 523 to 2,620 s each on 4 vCPUs (AMD EPYC).", "one phase's r²SCAN+rVV10 relaxations in our DFT code as a clamped film, with starts and steps from PET-MAD, 3 runs (95 atoms): 217 to 494 s each on 8 vCPUs (AMD EPYC, Intel Xeon).", "r²SCAN+rVV10 relaxations and responses to fields and strains, for 3 phases, in our DFT code (95 atoms): 9,171 s on 16 vCPUs (Intel Xeon).", "the phases relaxed again in r²SCAN, in our DFT code, with steps from PET-MAD (95 atoms): 491 s on 8 vCPUs (Intel Xeon).", "r²SCAN relaxations and responses to fields and strains, for 3 phases, in our DFT code (95 atoms): 3,162 s on 16 vCPUs (Intel Xeon).", "the phases relaxed again in PBEsol, in our DFT code, with steps from PET-MAD (95 atoms): 185 s on 8 vCPUs (Intel Xeon).", "PBEsol relaxations and responses to fields and strains, for 3 phases, in our DFT code (95 atoms): 2,576 s on 16 vCPUs (Intel Xeon).", "the phases relaxed again in LDA, in our DFT code, with steps from PET-MAD (95 atoms): 115 s on 8 vCPUs (AMD EPYC).", "LDA relaxations and responses to fields and strains, for 3 phases, in our DFT code (95 atoms): 2,141 s on 16 vCPUs (AMD EPYC 9755).", "HSE06 single points in our DFT code, with a search for lower electronic states (95 atoms): 1,136 s on 16 vCPUs (Intel Xeon)."]}